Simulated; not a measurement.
{"formula": "La4MnOSe6", "space_group": "P6_3mc", "property": "vacancy", "of": {"defect": "Mn vacancy", "charge": 0}, "method": {"name": "r²SCAN supercell, relaxed in a fixed cell", "program": "dft", "known_error": "In 25 pure metals the vacancy's energy was 0.3 eV from the measured one on average and up to 1.1 eV off, and five vacancies other than O's in compounds with a gap were 0.2 to 1.1 eV too low; no alloy or metallic compound was checked, and of magnetic compounds only two oxides, whose O vacancies were 0.3 and 0.9 eV too high."}, "notes": ["It is in an antiferromagnetic supercell of 72 atoms that repeats every 12.1 Å.", "In the compound the chemical potential of Mn is at most its element's, and wherever it is lower, the vacancy costs less by as much.", "Only the neutral defect was calculated, though in a crystal with a gap a charged one may cost less.", "The remaining notes are on the crystal's structure and ground state.", "r²SCAN can choose the wrong magnetic order, or give one to a crystal that really has none."], "caution": "The crystal's structure or ground state is in some doubt; see the notes after the results.", "structure": {"cell": {"a": 9.814, "c": 7.114}, "sites": [["La", "2b", "1/3", "2/3", 0], ["La", "6c", 0.1999, 0.8001, 0.4524], ["Mn", "2a", 0, 0, 0.2789], ["O", "2b", "1/3", "2/3", 0.3362], ["Se", "6c", 0.1247, 0.8753, 0.0552], ["Se", "6c", 0.47, 0.53, 0.7373]], "relaxed_in": "r²SCAN", "starting_structure": "a measured one from the Crystallography Open Database"}, "values": {"formation_energy_with_its_atom_put_in_its_element_eV": 2.42, "the_same_with_no_atom_moved_eV": 3.09, "element_as": "antiferromagnetic δ-Mn (space group Im-3m, lower in r²SCAN than its usual form)", "change_of_net_moment_muB": 5.0}, "ground_state": {"method": "r²SCAN", "program": "dft", "energy_above_hull_meV_per_atom": 5, "magnetic_order": "antiferromagnetic"}, "notes_on_the_results": {"notes": ["Relaxing moves the nearest atoms: 6 Se by between 0.54 Å inwards and 0.39 Å outwards. The distances that shorten by 0.4 Å or more, to under 3.6 Å, are 1 La–Se from 3.57 to 3.11 Å and 1 Se–Se from 3.67 to 2.42 Å.", "The crystal's gap in r²SCAN is 1.94 eV, and the vacancy leaves 2.0 empty states in it, about 1.2 eV above the valence band.", "A learned potential (PET-OMat) gave DFT its first guess, and found no other low minimum by pushing the atoms around this vacancy. Five further starting structures for DFT had a new bond between two of the vacancy's anions, or one anion moved into the empty site. One of the first kind gave the lowest form. Also relaxed: the same site from a starting structure with an anion in the empty site, 0.04 eV higher (its largest move is La's 0.29 Å); the same site from a starting structure with bonded anions, 0.08 eV higher (its largest move is La's 0.27 Å); the same site from its first guess, 0.14 eV higher (its largest move is La's 0.23 Å).", "The remaining notes are on the crystal's structure and ground state.", "Without a U, the gap in r²SCAN of a compound with moments on an open d shell can be several times too narrow."]}, "run_times": {"this_property": ["The learned potential PET-OMat, relaxations of a supercell with a vacancy (71 atoms, 1 defect position): 48 s on 16 vCPUs (AMD EPYC).", "r²SCAN relaxation in a fixed cell, 7 runs (4 k-points, spin-polarised): from 68 s (71 atoms, 6 steps) to 6.5 min (71 atoms, 20 steps) on 16 vCPUs (AMD EPYC), summing to 22 min.", "r²SCAN single point, 11 runs (spin-polarised): from 28 s (71 atoms, 4 k-points) to 5.1 min (71 atoms, 3×3×3 k-mesh) on 16 vCPUs (AMD EPYC), summing to 20 min.", "r²SCAN single point (24 atoms, 12 k-points, spin-polarised): 24 s on 4 vCPUs (AMD EPYC).", "Together these used 12 vCPU-hours.", "Its runs, timed or not, include those on the perfect crystal, but not any shared ones behind its element's energy."]}}